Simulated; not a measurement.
{"formula": "Hf4Zr2In3N3", "space_group": "C2/c", "property": "relaxed structure and formation energy", "method": {"name": "r²SCAN", "program": "dft", "known_error": "On compounds other than oxides and halides in our tests, it missed measured formation enthalpies by 0.06 eV per atom and volumes by 1.6% on average. Its competing phases and elements may have used any of our builds. Put on one zero, their energies agreed within 0.13 meV per atom in nine of ten, but about one magnetic run in fifty ended in another state."}, "notes": ["A learned potential took the relaxation's first steps, and DFT finished it. No distortion of lower symmetry was looked for, except any that an order of spins or orbitals brings, so the crystal may be unstable against one.", "The values with spin–orbit coupling rest on a further run, with no atom moved. All the others leave it out.", "The hull is built from a list of measured and predicted phases of these elements, in the same method. Most of those were relaxed by a learned potential and then loosely by DFT, which in a few left the potential's cell as it was.", "In our tests the cohesive energies of 22 transition metals missed by 0.4 eV per atom on average, and a compound carries its elements' errors in proportion.", "The states at the Fermi level are averaged over about 0.1 eV.", "A label such as Hf1 counts that element's sites, in the structure's order.", "Our list of phases has no other structure of this formula, so none was compared."], "values": {"formation_energy_eV_per_atom": -1.167, "energy_above_hull_meV_per_atom": 0, "cohesive_energy_eV_per_atom": 6.03, "band_gap_eV": 0.0, "states_at_fermi_level_per_eV_per_atom": 0.36, "unenhanced_sommerfeld_coefficient_mJ_per_K2_per_mol_of_atoms": 0.85, "density_g_per_cm3": 10.45, "volume_Å3_per_atom": 16.98, "magnetic_order": "none", "formation_energy_with_spin_orbit_eV_per_atom": -1.169, "band_gap_with_spin_orbit_eV": 0.0, "states_at_fermi_level_with_spin_orbit_per_eV_per_atom": 0.35, "dimensions_of_bonding": 3, "is_polar": false, "nearest_neighbours_Å": {"Hf–N": 2.23, "Zr–N": 2.28, "Hf–In": 3.09}, "neighbours": {"Hf1 and Hf2": "3 N at 2.23 to 2.24 Å, 3 In at 3.09 to 3.10 Å, 5 Hf at 3.11 to 3.27 Å and 4 Zr at 3.13 to 3.27 Å", "Zr": "3 N (1 at 2.28 and 2 at 2.29 Å), 3 In (2 at 3.09 and 1 at 3.10 Å), 8 Hf at 3.13 to 3.27 Å and 1 Zr at 3.15 Å", "In1 and In2": "4 Hf at 3.09 to 3.10 Å, 2 Zr at 3.09 to 3.10 Å and 6 In at 3.22 to 3.32 Å [anticuboctahedron]", "N1 and N2": "4 Hf at 2.23 to 2.24 Å and 2 Zr at 2.28 to 2.29 Å [NHf₄Zr₂ octahedron, angles 87 to 94°]"}, "lowest_mixture_of_other_formulas": [{"formula": "Hf3N2", "space_group": "R-3m", "share_of_atoms": 0.333, "formation_energy_eV_per_atom": -1.608, "structure_is_from": "the Materials Project"}, {"formula": "Zr2In3", "space_group": "P4/m", "share_of_atoms": 0.333, "formation_energy_eV_per_atom": -0.42, "structure_is_from": "Alexandria"}, {"formula": "Hf2InN", "space_group": "P6_3/mmc", "share_of_atoms": 0.2, "formation_energy_eV_per_atom": -1.136, "structure_is_by_analogy": true}, {"formula": "HfZrN2", "space_group": "P6_3/mmc", "share_of_atoms": 0.133, "formation_energy_eV_per_atom": -1.97, "structure_is_from": "Alexandria"}], "energy_above_that_mixture_meV_per_atom": -1}, "structure": {"cell": {"a": 9.76, "b": 5.634, "c": 15.176, "beta": 102.39}, "sites": [["Hf", "8f", 0.1111, 0.0856, 0.0834], ["Hf", "8f", 0.2233, 0.082, 0.4166], ["Zr", "8f", 0.0535, 0.4177, 0.9139], ["In", "4e", 0, 0.9231, 0.25], ["In", "8f", 0.1702, 0.4134, 0.2507], ["N", "4c", 0.25, 0.25, 0], ["N", "8f", 0.0855, 0.2438, 0.5]], "relaxed_in": "r²SCAN", "before_relaxation": {"source": "a calculated one from the Open Quantum Materials Database", "space_group": "C2/c", "cell": {"a": 9.78, "b": 5.647, "c": 15.221, "beta": 102.37}, "sites": [["Hf", "8f", 0.1111, 0.0861, 0.0831], ["Hf", "8f", 0.2235, 0.0819, 0.4169], ["Zr", "8f", 0.0531, 0.4178, 0.9138], ["In", "4e", 0, 0.923, 0.25], ["In", "8f", 0.1701, 0.4136, 0.2509], ["N", "4c", 0.25, 0.25, 0], ["N", "8f", 0.086, 0.2424, 0.5]]}}, "notes_on_the_results": {"notes": ["Through its 3 N, each Hf shares edges with 2 Hf and 1 Zr, and corners with 5 Hf (Hf–N–Hf 92 to 180°) and 4 Zr. Through its 3 N, Zr shares edges with 2 Hf and 1 Zr, and corners with 8 Hf and 1 Zr (Zr–N–Zr 180°). That count leaves out In.", "The formation energy is relative to hcp Hf, ω-Zr (lower in r²SCAN than its usual form), tetragonal In and N₂ molecules.", "No lower state came from starting with parallel spins."]}, "run_times": {"relaxation_and_ground_state": ["The learned potential PET-MAD, first guess at the structure, which DFT may not use (24 atoms): 18 s on 4 vCPUs (AMD EPYC).", "r²SCAN single point, 5 runs (24 atoms): from 13 s (100 k-points, light settings) to 38 s (225 k-points) on 16 vCPUs, summing to 2.2 min.", "r²SCAN relaxation, 2 runs (24 atoms, 6 steps): 42 s (98 k-points) and 52 s (225 k-points) on 16 vCPUs (Intel Xeon).", "r²SCAN single point with band energies (24 atoms, 120 k-points, bands at 164 k-points): 1.9 min on 16 vCPUs (Intel Xeon).", "r²SCAN single point with density of states (24 atoms, 50 k-points, 400-point k-mesh for the density of states): 35 s on 16 vCPUs (Intel Xeon).", "r²SCAN+SOC single point with density of states (24 atoms, 50 k-points, 400-point k-mesh for the density of states): 1.9 min on 16 vCPUs (AMD EPYC).", "Together these used 2.2 vCPU-hours."]}}